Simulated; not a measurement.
{"material": "amorphous Ta₆₂B₂₆N₆Nb₆", "nominal_atomic_percent": {"B": 26.0, "N": 6.0, "Nb": 6.0, "Ta": 62.0}, "how_its_cells_were_made": "The learned potential PET-MAD-S 1.6 cooled 6 melts of about 100 atoms (starting temperature 4500 K) at 120 K/ps, with its pressure corrected to DFT's, to 45% of their starting temperature, and then to 300 K in a few ps. VASP, in r²SCAN at one k-point, without spin, then relaxed each glass's atoms and volume at 0 K. Springs keep nitrogen atoms from pairing while a cell is hot, so a real melt might lose that nitrogen as gas. So fast a quench leaves more disorder than a real glass has, and the composition may really crystallise or unmix.", "cell": "Number 6 of 6. One cell's values scatter about the glass's.", "atoms_in_the_cell": {"B": 26, "N": 6, "Nb": 6, "Ta": 62}, "structure": {"method": "A learned potential's quench, relaxed in r²SCAN by VASP.", "cubic_cell_side_angstrom": 11.286, "positions_angstrom": {"B": [[9.89, 10.06, 2.02], [8.23, 2.08, 1.73], [7.96, 6.14, 5.74], [1.41, 7.56, 10.82], [6.33, 9.83, 5.08], [3.11, 9.59, 2.08], [3.79, 3.15, 5.84], [6.05, 4.59, 2.78], [10.64, 5.74, 9.38], [8.89, 7.46, 5.02], [5.31, 9.81, 9.2], [4.1, 2.35, 7.32], [9.17, 5.97, 1.37], [3.01, 4.54, 10.03], [8.09, 1.85, 7.66], [4.89, 4.64, 1.48], [0.62, 3.54, 1.01], [10.61, 1.31, 9.69], [5.6, 11.18, 1.36], [9.5, 2.19, 4.96], [11.12, 0.27, 1.47], [0.84, 6.9, 6.59], [5.25, 11.06, 5.77], [1.5, 9.94, 5.0], [0.01, 8.2, 0.54], [3.12, 11.05, 10.08]], "N": [[7.11, 7.76, 2.72], [3.76, 1.81, 0.21], [7.76, 7.55, 8.57], [0.07, 9.93, 7.62], [6.93, 7.96, 11.1], [6.46, 2.65, 10.55]], "Nb": [[1.94, 9.17, 6.96], [7.4, 2.87, 3.71], [1.34, 5.03, 2.81], [9.64, 0.8, 3.17], [8.21, 0.36, 5.54], [3.74, 9.42, 4.44]], "Ta": [[1.7, 6.35, 8.78], [9.14, 3.88, 9.14], [5.68, 4.83, 5.3], [1.44, 1.26, 0.07], [6.71, 11.24, 7.84], [9.57, 6.61, 7.51], [1.68, 9.84, 0.15], [7.64, 9.46, 9.79], [1.14, 1.92, 2.69], [2.01, 7.63, 1.82], [3.55, 0.52, 1.97], [4.58, 9.33, 0.14], [5.91, 0.41, 3.62], [10.18, 10.58, 10.96], [2.37, 4.94, 5.4], [7.99, 5.88, 3.38], [2.97, 0.79, 5.1], [10.36, 2.09, 7.43], [5.5, 4.63, 10.38], [3.05, 8.78, 9.29], [3.88, 4.6, 7.91], [6.23, 7.51, 4.83], [1.17, 0.07, 8.78], [0.26, 3.12, 4.92], [0.04, 0.35, 5.49], [5.76, 2.32, 1.3], [3.33, 2.29, 9.5], [11.15, 8.45, 9.38], [3.96, 0.12, 7.87], [9.96, 3.95, 2.75], [8.1, 1.39, 10.09], [7.79, 4.16, 0.77], [11.21, 5.75, 0.31], [8.46, 3.86, 6.19], [1.57, 7.59, 4.51], [0.91, 10.2, 2.95], [10.54, 7.41, 2.78], [7.81, 11.11, 1.18], [6.69, 5.73, 7.73], [7.86, 8.72, 6.82], [0.77, 3.44, 9.72], [4.01, 6.12, 3.26], [10.57, 8.91, 5.89], [8.32, 9.35, 3.66], [5.59, 7.41, 9.55], [5.57, 9.18, 2.54], [5.4, 0.54, 10.43], [8.68, 8.3, 0.99], [1.85, 2.37, 7.07], [8.42, 6.37, 10.18], [4.12, 3.17, 3.53], [5.8, 2.04, 5.9], [6.2, 6.63, 1.16], [9.56, 10.87, 8.08], [3.76, 6.94, 6.46], [0.13, 4.61, 7.3], [10.11, 2.21, 0.51], [6.15, 2.8, 8.46], [10.63, 5.82, 4.98], [5.12, 9.02, 7.03], [3.45, 6.36, 11.28], [2.96, 3.61, 0.84]]}}, "density": {"method": "The volume that VASP's r²SCAN gave after the learned potential's quench.", "known_error": "Against 31 measured amorphous metals it was 3% high on average, and its root-mean-square error in a change was 9%.", "g_per_cm3": 14.0}, "resistivity": {"method": "Calculated by the Kubo–Greenwood formula, in r²SCAN without spin, by our plane-wave PAW DFT code, at 500 eV on a shifted 3×3×3 mesh. The formula's delta function is broadened to a half-width of 0.1 eV at 1/e of its height. The conductivity is averaged over the axes. The structure is VASP's relaxed one, with no thermal motion, so the temperature enters only by the Fermi function. Spin–orbit coupling, localisation beyond the cell, and a real sample's impurities, voids and surfaces are left out.", "known_error": "It narrowly missed our bar on 93 measured amorphous metals with under 40% of Mn, Fe and Co. It was about 10% low on average, and the root-mean-square error of the logarithm was 26% (32% among films), against 53% for one constant. By a split made afterwards, the 71 that are based on transition metals give 21% against 28%, with 83% of clearly different pairs in the right order, where our bar is 85%. All ten that measure over 300 µΩ cm came out at 0.4 to 0.7 of that. Only one of the 93 held nitrogen, and none was a boride or phosphide of an early transition metal.", "cautions": ["Some of these results are doubtful; see the notes after them."], "at_300_k_microohm_cm": 214.0, "at_other_broadenings_microohm_cm": {"0.05 eV": 252.0, "0.2 eV": 190.0, "0.4 eV": 177.0}, "notes_on_the_results": {"cautions": ["In this cell, the program found no broadening at which the conductivity is level at 300 K.", "The ten checked alloys that were calculated at over 200 µΩ cm came out at 0.5 to 1.4 of their measured values, and mostly too low."]}}, "density_of_states": {"method": "Our sums over the same levels, in r²SCAN without spin, by our plane-wave PAW DFT code, each broadened by exp(−x²/s²) with s = 0.15 eV, and counting both spins.", "known_error": "It wasn't checked against measurements. A measured Sommerfeld coefficient is larger than the bare one, by the electrons' coupling to vibrations and spins.", "at_the_fermi_level_per_ev_and_atom": 0.46}, "run_times": ["r²SCAN ground state and Kubo–Greenwood sums in our DFT code (100 atoms): 177 s on 16 vCPUs (AMD EPYC)."]}